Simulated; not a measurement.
{"formula": "Mg2MnIn3S8", "space_group": "C2/m", "property": "magnetic moments under pressure", "method": {"name": "r²SCAN, from cells of slightly less and more volume with the shape and atoms relaxed, at 0 K", "program": "dft", "known_error": "In our tests of r²SCAN on three strongly magnetic metals, the net moment's fall with pressure was within 12% of the measured one in two of them, but three times too small in YFe₂, and in 29 crystals whose d ln m/d ln V was 1 or more, another meta-GGA found no magnetic order in half, and typically differed by a factor of two in the rest."}, "notes": ["The remaining notes are on the crystal's structure and ground state.", "r²SCAN can give a metal moments that are too large, or that the real one lacks, and can choose the wrong order."], "caution": "The crystal's structure or ground state is in some doubt; see the notes after the results.", "values": {"log_moment_slope_with_log_volume": 0.34, "hydrostatic_bulk_modulus_GPa": 70.9}, "structure": {"cell": {"a": 13.19, "b": 7.498, "c": 7.427, "beta": 123.8}, "sites": [["Mg", "4i", 0.3783, 0, 0.6306], ["Mn", "2a", 0, 0, 0], ["In", "2c", 0, 0, 0.5], ["In", "4e", 0.25, 0.25, 0], ["S", "4i", 0.2381, 0, 0.7475], ["S", "4i", 0.2465, 0, 0.2358], ["S", "8j", 0.0073, 0.2274, 0.776]], "relaxed_in": "r²SCAN", "starting_structure": "a calculated one from the Materials Project"}, "ground_state": {"method": "r²SCAN", "program": "dft", "energy_above_hull_meV_per_atom": 32, "magnetic_order": "ferromagnetic"}, "notes_on_the_results": {"notes": ["With 2% less and more volume (steps of 0.02 in ln V), and the shape and atoms relaxed, in the same magnetic order, the pressure changes by +1.48 and −1.35 GPa, which is a bulk modulus of 70.9 GPa. Each 1% of volume changes a by 0.40%, b by 0.29% and c by 0.29%, and the angles too.", "The integral of the spin density's size, which is 0.33 μB per atom, changes by −0.69% when squeezed and by +0.68% when stretched, so d ln m/d ln V is 0.34. The net moment doesn't change.", "The remaining notes are on the crystal's structure and ground state.", "The crystal's relaxation began in space group R-3m with 14 atoms in the primitive cell, and didn't keep that symmetry.", "The ground state's bands, in r²SCAN, touch or overlap only slightly, and that functional can close a real gap."]}, "run_times": {"this_property": ["r²SCAN relaxation in a fixed cell, 7 runs (28 atoms, 192 k-points, spin-polarised): from 53 s (2 steps) to 5.4 min (4 steps) on 16 vCPUs, summing to 24 min."]}}